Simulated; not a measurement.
{"series": "Responses to fields and strains: Fluorite oxides with 2 Ti on cation sites, in a cell of 32 formula units, as a (111) film at 0% strain", "what_changes": "the host", "about": "These values are gathered from the members' own records, and the series may have further members that aren't given here. A pair of members is compared in the methods that have both. The methods disagree on it if two put it in opposite orders, each by more than any stated margin, and it's otherwise too close to tell if one is within that margin. Signs are counted likewise. A percentage is null where the mean size is within the margin. Agreement between methods doesn't show that they're right.", "quantities": [{"quantity": "the polar phase's static permittivity normal to the film", "methods_and_checks": ["DFT, for one domain at 0 K, from structures that the learned potential PET-MAD proposed. Each functional has its own relaxations. Against measurements, the static permittivity of stress-free cells in r²SCAN+rVV10 had errors of −31 to +145% (8 values) in HfO2 and its alloys and −11 to +27% (6 values) in ZrO2 and its alloys."], "members": [{"member": "Hf0.5Zr0.5O2", "r²SCAN+rVV10": 24.9, "r²SCAN": 25.9, "PBEsol": 26.3, "LDA": 24.5}, {"member": "HfO2", "r²SCAN+rVV10": 22.8, "r²SCAN": 23.7, "PBEsol": 24.2, "LDA": 22.8}, {"member": "ZrO2", "r²SCAN+rVV10": 27.1, "r²SCAN": 28.3, "PBEsol": 28.5, "LDA": 26.3}], "agreement": {"margin": 0.3, "all methods": {"on_each_member's_sign": {"agree": 3, "disagree": 0}, "on_each_pair's_order": {"agree": 3, "disagree": 0}}, "r²SCAN against r²SCAN+rVV10": {"on_each_member's_sign": {"agree": 3, "disagree": 0}, "on_each_pair's_order": {"agree": 3, "disagree": 0}, "mean_difference": 1.03, "mean_absolute_difference_as_percent_of_the_mean_size": 4.1, "mean_absolute_difference_in_changes_between_members_as_percent_of_their_mean_size": 7.0}, "PBEsol against r²SCAN+rVV10": {"on_each_member's_sign": {"agree": 3, "disagree": 0}, "on_each_pair's_order": {"agree": 3, "disagree": 0}, "mean_difference": 1.4, "mean_absolute_difference_as_percent_of_the_mean_size": 5.6, "mean_absolute_difference_in_changes_between_members_as_percent_of_their_mean_size": 0.0}, "LDA against r²SCAN+rVV10": {"on_each_member's_sign": {"agree": 3, "disagree": 0}, "on_each_pair's_order": {"agree": 3, "disagree": 0}, "mean_difference": -0.4, "mean_absolute_difference_as_percent_of_the_mean_size": 1.6, "mean_absolute_difference_in_changes_between_members_as_percent_of_their_mean_size": 18.6}}}, {"quantity": "the polar phase's e33, in C/m²", "methods_and_checks": ["DFT, for one domain at 0 K, from structures that the learned potential PET-MAD proposed. Each functional has its own relaxations. Signs are for an axis along the polarisation, as counted from the fluorite structure. This quantity wasn't checked against measurements in HfO2 or ZrO2."], "members": [{"member": "Hf0.5Zr0.5O2", "r²SCAN+rVV10": -1.82, "r²SCAN": -1.87, "PBEsol": -1.7, "LDA": -1.72}, {"member": "HfO2", "r²SCAN+rVV10": -1.59, "r²SCAN": -1.64, "PBEsol": -1.51, "LDA": -1.54}, {"member": "ZrO2", "r²SCAN+rVV10": -2.17, "r²SCAN": -2.02, "PBEsol": -1.99, "LDA": -1.96}], "agreement": {"margin": 0.015, "all methods": {"on_each_member's_sign": {"agree": 3, "disagree": 0}, "on_each_pair's_order": {"agree": 3, "disagree": 0}}, "r²SCAN against r²SCAN+rVV10": {"on_each_member's_sign": {"agree": 3, "disagree": 0}, "on_each_pair's_order": {"agree": 3, "disagree": 0}, "mean_difference": 0.0167, "mean_absolute_difference_as_percent_of_the_mean_size": 4.5, "mean_absolute_difference_in_changes_between_members_as_percent_of_their_mean_size": 34.5}, "PBEsol against r²SCAN+rVV10": {"on_each_member's_sign": {"agree": 3, "disagree": 0}, "on_each_pair's_order": {"agree": 3, "disagree": 0}, "mean_difference": 0.127, "mean_absolute_difference_as_percent_of_the_mean_size": 6.8, "mean_absolute_difference_in_changes_between_members_as_percent_of_their_mean_size": 17.2}, "LDA against r²SCAN+rVV10": {"on_each_member's_sign": {"agree": 3, "disagree": 0}, "on_each_pair's_order": {"agree": 3, "disagree": 0}, "mean_difference": 0.12, "mean_absolute_difference_as_percent_of_the_mean_size": 6.5, "mean_absolute_difference_in_changes_between_members_as_percent_of_their_mean_size": 27.6}}}, {"quantity": "the polar phase's d33 with its plane clamped, in pm/V", "methods_and_checks": ["DFT, for one domain at 0 K, from structures that the learned potential PET-MAD proposed. Each functional has its own relaxations. Signs are for an axis along the polarisation, as counted from the fluorite structure. This quantity wasn't checked against measurements in HfO2 or ZrO2."], "members": [{"member": "Hf0.5Zr0.5O2", "r²SCAN+rVV10": -2.01, "r²SCAN": -2.71, "PBEsol": -1.7, "LDA": -1.27}, {"member": "HfO2", "r²SCAN+rVV10": -1.44, "r²SCAN": -1.92, "PBEsol": -1.27, "LDA": -0.94}, {"member": "ZrO2", "r²SCAN+rVV10": -2.29, "r²SCAN": -2.96, "PBEsol": -1.85, "LDA": -1.33}], "agreement": {"margin": 0.05, "all methods": {"on_each_member's_sign": {"agree": 3, "disagree": 0}, "on_each_pair's_order": {"agree": 3, "disagree": 0}}, "r²SCAN against r²SCAN+rVV10": {"on_each_member's_sign": {"agree": 3, "disagree": 0}, "on_each_pair's_order": {"agree": 3, "disagree": 0}, "mean_difference": -0.617, "mean_absolute_difference_as_percent_of_the_mean_size": 32.2, "mean_absolute_difference_in_changes_between_members_as_percent_of_their_mean_size": 25.9}, "PBEsol against r²SCAN+rVV10": {"on_each_member's_sign": {"agree": 3, "disagree": 0}, "on_each_pair's_order": {"agree": 3, "disagree": 0}, "mean_difference": 0.307, "mean_absolute_difference_as_percent_of_the_mean_size": 16.0, "mean_absolute_difference_in_changes_between_members_as_percent_of_their_mean_size": 31.8}, "LDA against r²SCAN+rVV10": {"on_each_member's_sign": {"agree": 3, "disagree": 0}, "on_each_pair's_order": {"agree": 3, "disagree": 0}, "mean_difference": 0.733, "mean_absolute_difference_as_percent_of_the_mean_size": 38.3, "mean_absolute_difference_in_changes_between_members_as_percent_of_their_mean_size": 54.1}}}, {"quantity": "the tetragonal phase's static permittivity normal to the film, with its fourfold axis at about 55° to the film's normal", "methods_and_checks": ["DFT, for one domain at 0 K, from structures that the learned potential PET-MAD proposed. Each functional has its own relaxations. Against measurements, the static permittivity of stress-free cells in r²SCAN+rVV10 had errors of −31 to +145% (8 values) in HfO2 and its alloys and −11 to +27% (6 values) in ZrO2 and its alloys."], "members": [{"member": "Hf0.5Zr0.5O2", "note": "In r²SCAN+rVV10, r²SCAN and PBEsol the tetragonal cell has distorted with the cell's own period, and only 53 to 70% of the Hf and Zr that could have eight bonds keep them. That can halve its permittivity.", "r²SCAN+rVV10": 39.1, "r²SCAN": 35.4, "PBEsol": 41.2, "LDA": 37.3}, {"member": "HfO2", "note": "In every method the tetragonal cell has distorted with the cell's own period, and only 60 to 67% of the Hf and Zr that could have eight bonds keep them. That can halve its permittivity.", "r²SCAN+rVV10": 41.5, "r²SCAN": 41.1, "PBEsol": 42.8, "LDA": 40.5}, {"member": "ZrO2", "note": "In r²SCAN the tetragonal cell has distorted with the cell's own period, and only 73% of the Hf and Zr that could have eight bonds keep them. That can halve its permittivity. The other methods are in a less distorted form.", "r²SCAN+rVV10": 38.0, "r²SCAN": 40.7, "PBEsol": 40.6, "LDA": 37.5}], "agreement": {"margin": 0.4, "all methods": {"on_each_member's_sign": {"agree": 3, "disagree": 0}, "on_each_pair's_order": {"agree": 1, "disagree": 1, "too_close_to_tell": 1}}, "r²SCAN against r²SCAN+rVV10": {"on_each_member's_sign": {"agree": 3, "disagree": 0}, "on_each_pair's_order": {"agree": 1, "disagree": 1, "too_close_to_tell": 1}, "mean_difference": -0.467, "mean_absolute_difference_as_percent_of_the_mean_size": 5.7, "mean_absolute_difference_in_changes_between_members_as_percent_of_their_mean_size": 182.9}, "PBEsol against r²SCAN+rVV10": {"on_each_member's_sign": {"agree": 3, "disagree": 0}, "on_each_pair's_order": {"agree": 3, "disagree": 0}, "mean_difference": 2.0, "mean_absolute_difference_as_percent_of_the_mean_size": 5.1, "mean_absolute_difference_in_changes_between_members_as_percent_of_their_mean_size": 37.1}, "LDA against r²SCAN+rVV10": {"on_each_member's_sign": {"agree": 3, "disagree": 0}, "on_each_pair's_order": {"agree": 2, "disagree": 0, "too_close_to_tell": 1}, "mean_difference": -1.1, "mean_absolute_difference_as_percent_of_the_mean_size": 2.8, "mean_absolute_difference_in_changes_between_members_as_percent_of_their_mean_size": 37.1}}}, {"quantity": "the monoclinic phase's static permittivity normal to the film, with its long axis (when stress-free) at about 55° to the film's normal, its twofold axis at about 55° to the film's normal and the normal within its acute angle", "methods_and_checks": ["DFT, for one domain at 0 K, from structures that the learned potential PET-MAD proposed. Each functional has its own relaxations. Against measurements, the static permittivity of stress-free cells in r²SCAN+rVV10 had errors of −31 to +145% (8 values) in HfO2 and its alloys and −11 to +27% (6 values) in ZrO2 and its alloys."], "members": [{"member": "Hf0.5Zr0.5O2", "note": "In r²SCAN+rVV10, r²SCAN and LDA the monoclinic cell lies 26 to 30% of the way from the pure phase to the polar phase or the tetragonal phase, so its permittivity can be far from an undistorted one's.", "r²SCAN+rVV10": 22.1, "r²SCAN": 22.4, "PBEsol": 22.8, "LDA": 21.9}, {"member": "HfO2", "note": "In r²SCAN+rVV10 and r²SCAN the monoclinic cell lies 25% of the way from the pure phase to the polar phase, so its permittivity can be far from an undistorted one's.", "r²SCAN+rVV10": 20.9, "r²SCAN": 21.4, "PBEsol": 21.8, "LDA": 20.7}, {"member": "ZrO2", "note": "In every method the monoclinic cell lies 28 to 36% of the way from the pure phase to the polar phase or the tetragonal phase, so its permittivity can be far from an undistorted one's.", "r²SCAN+rVV10": 23.3, "r²SCAN": 23.4, "PBEsol": 23.8, "LDA": 23.2}], "agreement": {"margin": 0.2, "all methods": {"on_each_member's_sign": {"agree": 3, "disagree": 0}, "on_each_pair's_order": {"agree": 3, "disagree": 0}}, "r²SCAN against r²SCAN+rVV10": {"on_each_member's_sign": {"agree": 3, "disagree": 0}, "on_each_pair's_order": {"agree": 3, "disagree": 0}, "mean_difference": 0.3, "mean_absolute_difference_as_percent_of_the_mean_size": 1.4, "mean_absolute_difference_in_changes_between_members_as_percent_of_their_mean_size": 16.7}, "PBEsol against r²SCAN+rVV10": {"on_each_member's_sign": {"agree": 3, "disagree": 0}, "on_each_pair's_order": {"agree": 3, "disagree": 0}, "mean_difference": 0.7, "mean_absolute_difference_as_percent_of_the_mean_size": 3.2, "mean_absolute_difference_in_changes_between_members_as_percent_of_their_mean_size": 16.7}, "LDA against r²SCAN+rVV10": {"on_each_member's_sign": {"agree": 3, "disagree": 0}, "on_each_pair's_order": {"agree": 3, "disagree": 0}, "mean_difference": -0.167, "mean_absolute_difference_as_percent_of_the_mean_size": 0.8, "mean_absolute_difference_in_changes_between_members_as_percent_of_their_mean_size": 4.2}}}]}